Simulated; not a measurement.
{"formula": "CaMgGa2", "space_group": "Pnma", "property": "relaxed structure and formation energy", "method": {"name": "r²SCAN", "program": "dft", "known_error": "On alloys and other crystals with few anions or none in our tests, it missed measured formation enthalpies by 0.05 eV per atom and volumes by 1.5% on average. Its competing phases and elements may have used any of our builds. Put on one zero, their energies agreed within 0.13 meV per atom in nine of ten, but about one magnetic run in fifty ended in another state."}, "notes": ["A learned potential took the relaxation's first steps, and DFT finished it. No distortion of lower symmetry was looked for, except any that an order of spins or orbitals brings, so the crystal may be unstable against one.", "The hull is built from a list of measured and predicted phases of these elements, in the same method. Most of those were relaxed by a learned potential and then loosely by DFT, which in a few left the potential's cell as it was.", "The states at the Fermi level are averaged over about 0.1 eV.", "A label such as Ga1 counts that element's sites, in the structure's order.", "The formation energy is relative to fcc Ca, hcp Mg and α-Ga."], "values": {"formation_energy_eV_per_atom": -0.425, "energy_above_hull_meV_per_atom": 27, "cohesive_energy_eV_per_atom": 2.79, "band_gap_eV": 0.0, "states_at_fermi_level_per_eV_per_atom": 0.39, "unenhanced_sommerfeld_coefficient_mJ_per_K2_per_mol_of_atoms": 0.91, "density_g_per_cm3": 3.7, "volume_Å3_per_atom": 22.9, "magnetic_order": "none", "dimensions_of_bonding": 3, "is_polar": false, "nearest_neighbours_Å": {"Ga–Ga": 2.49, "Mg–Ga": 2.71, "Ca–Ga": 3.21}, "neighbours": {"Ca": "9 Ga at 3.21 to 3.39 Å and 4 Mg (2 at 3.61 and 2 at 3.69 Å)", "Mg": "5 Ga at 2.71 to 2.87 Å, 2 Mg at 3.17 Å and 4 Ca (2 at 3.61 and 2 at 3.69 Å)", "Ga1": "2 Ga at 2.49 Å, 2 Mg at 2.71 and 2.77 Å and 5 Ca (2 at 3.22, 1 at 3.30 and 2 at 3.39 Å)", "Ga2": "2 Ga at 2.49 Å (115° apart), 3 Mg (1 at 2.78 and 2 at 2.87 Å) and 4 Ca (2 at 3.21, 1 at 3.26 and 1 at 3.30 Å)"}, "lowest_mixture_of_other_formulas": [{"formula": "CaMg2Ga2", "space_group": "I4/mmm", "share_of_atoms": 0.625, "formation_energy_eV_per_atom": -0.363, "structure_is_from": "Alexandria"}, {"formula": "CaGa2", "space_group": "P6_3/mmc", "share_of_atoms": 0.375, "formation_energy_eV_per_atom": -0.601, "structure_is_from": "the Materials Project"}], "energy_above_that_mixture_meV_per_atom": 27}, "structure": {"cell": {"a": 8.12, "b": 4.199, "c": 10.744}, "sites": [["Ca", "4c", 0.1324, 0.25, 0.1342], ["Mg", "4c", 0.4946, 0.25, 0.8899], ["Ga", "4c", 0.1635, 0.25, 0.8279], ["Ga", "4c", 0.2404, 0.25, 0.4302]], "relaxed_in": "r²SCAN", "before_relaxation": {"source": "a calculated one from the Alexandria database", "space_group": "Pnma", "cell": {"a": 8.047, "b": 4.266, "c": 10.802}, "sites": [["Ca", "4c", 0.1431, 0.25, 0.1398], ["Mg", "4c", 0.4891, 0.25, 0.8908], ["Ga", "4c", 0.1483, 0.25, 0.8334], ["Ga", "4c", 0.2478, 0.25, 0.4363]]}}, "notes_on_the_results": {"notes": ["Learned potentials relaxed some other structures of this formula and put them higher, and DFT didn't calculate them. The nearest is in space group Fm-3m, and is estimated to lie about 90 meV per atom higher.", "The relaxed crystal is itself among the listed phases, one from Alexandria.", "No moments survive from a start with parallel spins."]}, "run_times": {"relaxation_and_ground_state": ["The learned potential PET-MAD, first guess at the structure, which DFT may not use (16 atoms): 15 s on 4 vCPUs (AMD EPYC).", "r²SCAN single point, 2 runs (16 atoms): 21 s (108 k-points, light settings) and 30 s (36 k-points, spin-polarised) on 4 vCPUs (AMD EPYC).", "r²SCAN single point, 2 runs (16 atoms): 9 s (108 k-points, spin-polarised, light settings) and 13 s (240 k-points) on 16 vCPUs (AMD EPYC).", "r²SCAN relaxation (16 atoms, 120 k-points, 5 steps): 15 s on 16 vCPUs (AMD EPYC).", "r²SCAN single point with band energies (16 atoms, 120 k-points, bands at 147 k-points): 18 s on 16 vCPUs (AMD EPYC).", "Together these used 19 vCPU-minutes."]}}